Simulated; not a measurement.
{"formula": "Hf5Ru6Zn", "space_group": "Immm", "property": "Mössbauer parameters", "of": {"nucleus": "99Ru"}, "method": {"name": "r²SCAN", "program": "dft", "known_error": "In our tests its isomer shifts missed 11 measured ones by 0.06 mm/s on average, of a range of 1.9."}, "notes": ["The parameters are for atoms at rest. Velocities are for the γ ray of 89.4 keV. The coupling is eQVzz, for the excited level's tabulated quadrupole moment Q of +231 mb (Stone, IAEA, INDC(NDS)-0833, 2021). A site's number counts its element's sites in the structure's order.", "The isomer shift is against Ru metal, from the density at the nucleus by a straight line that is fitted to the measured shifts of 11 sites. Four of those are complex ions, which we calculated in salts of our own choice. We haven't compared this nucleus's calculated couplings with measured ones.", "Spin–orbit coupling is left out, which can move the gradients at and beside Hf. In our tests it moved some heavy elements' by next to nothing, and Bi's in Bi₂Se₃ by over half.", "Where the asymmetry is near 1, the signs and Vzz's axis say little."], "structure": {"cell": {"a": 4.509, "b": 6.415, "c": 13.486}, "sites": [["Hf", "2a", 0, 0, 0], ["Hf", "4i", 0, 0, 0.343], ["Hf", "4j", 0.5, 0, 0.1691], ["Ru", "4h", 0, 0.2562, 0.5], ["Ru", "8l", 0, 0.2486, 0.1674], ["Zn", "2d", 0.5, 0, 0.5]], "relaxed_in": "r²SCAN", "starting_structure": "a guess, made by putting other elements into another crystal's structure, and relaxing or resizing it with learned potentials"}, "values": {"sites": {"Ru1": {"isomer_shift_mm_per_s": -0.22, "quadrupole_coupling_mm_per_s": 0.37, "Vzz_1e21_V_per_m2": 4.82, "asymmetry": 0.72, "Vzz_axis": "along c"}, "Ru2": {"isomer_shift_mm_per_s": -0.16, "quadrupole_coupling_mm_per_s": -0.21, "Vzz_1e21_V_per_m2": -2.77, "asymmetry": 0.83, "Vzz_axis": "along its bonds to Hf and Zn"}}, "mean_isomer_shift_mm_per_s": -0.18}, "ground_state": {"method": "r²SCAN", "program": "dft", "energy_above_hull_meV_per_atom": 5, "magnetic_order": "none"}, "notes_on_the_results": {"notes": ["At Ru2, a coarser mesh of k-points changes the quadrupole coupling by 0.01 mm/s.", "By Löwdin's projections, Ru1's d orbitals hold 7.54 electrons, and dxy + dx²−y² − (dxz + dyz)/2 − dz² is +0.07, with z along the axis of Vzz; Ru2's d orbitals hold 7.48 electrons, and dxy + dx²−y² − (dxz + dyz)/2 − dz² is −0.05, with z along the axis of Vzz. These counts move charge from anions to cations, so they compare only between sites with like neighbours, and to about 0.03 electron. A positive imbalance makes Vzz more positive, but uneven p orbitals, which aren't counted, often outweigh it."]}, "run_times": {"this_property": ["r²SCAN single point with electric field gradients, 2 runs (12 atoms): 24 s (480 k-points) and 25 s (960 k-points) on 16 vCPUs.", "r²SCAN single point (12 atoms, 480 k-points): 30 s on 16 vCPUs (Intel Xeon).", "Together these used 21 vCPU-minutes."]}}